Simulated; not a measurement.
{"formula": "Cs2NaWCl6", "space_group": "Fm-3m", "property": "orbital make-up of the electronic states", "method": {"name": "r²SCAN+U+rVV10 (U = 3 eV on W), with Löwdin's projections of the states", "program": "our DFT code", "known_error": "In our tests on eleven compounds of Cr to Ni, VASP's U, which acts on other orbitals than our DFT code's, gave the d states 1 to 9 points more of the valence edge, in one made the lowest empty state another band's, and moved the d states' centre up by up to 0.4 eV and the anion's p down by up to 0.6 in the five where those were compared, while another choice of orbitals often changes a share by 10 to 60% of itself."}, "notes": ["Our DFT code projects the states on free atoms' orbitals, made orthogonal by Löwdin's method, and our own script averages over energy, so counts and shares are approximate.", "A shell's centre is the mean energy of the middle 80% of its filled states, over all its element's atoms, and its marks are the means around their 10% and 90% points. Its count includes its share of the bonds, so a formally empty shell has one too.", "Energies are from the valence-band top, and states are counted down to −17 eV. A shell may have gaps between its marks, so its centre is a mean and needn't be a level. Weight in a distant band can pull a mark far out, and the centre too.", "The U lowers the filled states of the shell that it acts on and raises the empty ones, so these figures depend on its size.", "The shares of the highest filled and the lowest empty state are means over any states that are degenerate with them. Those within 0.3 eV can differ, since a flatter band nearby can outweigh that state.", "The rest of the states lies in shells that aren't named, such as most elements' outer s, or in no orbital, as between the atoms. Most metals' empty p shells aren't projected on, so their neighbours' counts and shares take in part of that weight.", "The empty d shell of Cs isn't projected on, so the other atoms' shares take in part of that weight.", "These states are calculated without spin–orbit coupling, which would split Cs 5p and W 5d.", "The remaining notes are on the crystal's structure and ground state.", "The magnetic orders were compared without spin–orbit coupling, which is strong on W, and can change which is lowest.", "r²SCAN+U+rVV10 can choose the wrong magnetic order, or give one to a crystal that really has none."], "caution": "The crystal's structure or ground state is in some doubt; see the notes after the results.", "structure": {"cell": {"a": 10.364}, "sites": [["Cs", "8c", 0.25, 0.25, 0.25], ["Na", "4a", 0, 0, 0], ["W", "4b", 0.5, 0.5, 0.5], ["Cl", "24e", 0.2619, 0, 0]], "relaxed_in": "r²SCAN+U+rVV10 (U = 3 eV on W)", "starting_structure": "a calculated one from the Open Quantum Materials Database"}, "values": {"filled_shells": {"Cs 5p": {"electrons_per_atom": 6.0, "centre_eV": -7.11, "lower_mark_eV": -7.2, "upper_mark_eV": -6.8}, "W 5d": {"electrons_per_atom": 4.4, "centre_eV": -2.66, "lower_mark_eV": null, "upper_mark_eV": -0.2}, "Cl 3p": {"electrons_per_atom": 5.6, "centre_eV": -2.69, "lower_mark_eV": -4.3, "upper_mark_eV": -1.5}}, "shares_within_0.3_eV_of_the_valence_band_top_percent": {"W 5d": 54, "Cl 3p": 43, "the rest": 3}, "shares_within_0.3_eV_of_the_conduction_band_bottom_percent": {"W 5d": 63, "Cl 3p": 14, "the rest": 23}, "shares_of_the_highest_filled_state_percent": {"W 5d": 52, "Cl 3p": 47, "the rest": 1}, "shares_of_the_lowest_empty_state_percent": {"W 5d": 59, "Cl 3p": 12, "the rest": 29}}, "ground_state": {"method": "r²SCAN+U+rVV10", "program": "our DFT code", "energy_above_hull_meV_per_atom": 0, "magnetic_order": "antiferromagnetic"}, "notes_on_the_results": {"notes": ["Part of W 5d lies far down, among the s bands, which pull its lower mark down to −6.7 eV, so that isn't given as a value.", "The highest energy at which Cs 5p holds most of the states is −6.96 eV, and the next band begins 1.55 eV above that.", "The remaining notes are on the crystal's structure and ground state.", "The gap in r²SCAN+U+rVV10 may be too narrow, but a U on Mo or W can also open a gap in a crystal that is really a metal."]}, "run_times": {"this_property": ["Our DFT code, r²SCAN+U+rVV10 single point with density of states (20 atoms, 48 k-points, 384-point k-mesh for the density of states, spin-polarised): 47 s on 16 vCPUs (Intel Xeon)."]}}